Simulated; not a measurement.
{"formula": "TeS2", "space_group": "R-3m", "property": "band gap", "method": {"name": "HSE06, without phonons or spin–orbit coupling, but for the values that name the coupling", "program": "dft"}, "notes": ["HSE06's band edges were sought on its k-mesh, at points where the ground state's bands lie at or near their edges, and where its own levels pointed to a narrower gap. So a place that symmetry doesn't fix is usually taken from those bands, and is only rough.", "The change that spin–orbit coupling makes to the gap is from HSE06 made self-consistent with it.", "In our tests on 16 gaps under 4 eV, HSE06 with the coupling was 0.2 eV narrower than measured on average, and it can be 1 eV narrower in an ionic crystal.", "Coordinates of k are in the reciprocal axes of the conventional cell."], "structure": {"cell": {"a": 3.794, "c": 18.003}, "sites": [["Te", "3a", 0, 0, 0], ["S", "6c", 0, 0, 0.2475]], "relaxed_in": "r²SCAN+rVV10", "starting_structure": "a calculated one from the Open Quantum Materials Database"}, "values": {"band_gap_eV": 0.78, "gap_type": "indirect", "valence_top_at": "near k = (0.21, 0.21, 0)", "conduction_bottom_at": "zone-boundary point k = (0, 0, 1.5)", "least_direct_gap_eV": 0.89, "least_direct_gap_at": "zone-boundary point k = (0, 0, 1.5)", "band_gap_with_spin_orbit_eV": 0.67, "least_direct_gap_with_spin_orbit_eV": 0.78}, "ground_state": {"method": "r²SCAN+rVV10", "program": "dft", "energy_above_hull_meV_per_atom": 89, "band_gap_eV": 0.47, "band_gap_with_spin_orbit_eV": 0.38, "magnetic_order": "none"}, "notes_on_the_results": {"notes": ["The remaining notes are on the crystal's structure and ground state.", "Another structure of this formula, one built by analogy with a form of TeSe₂, in space group C2, whose strongest bonds, judged by their lengths, form chains, lies 37 meV per atom below the crystal."], "on_the_method": {"known_error": "In our tests on 27 semiconductors to which it gave under 1 eV, HSE06 missed the measured gap by 0.2 eV on average."}}, "run_times": {"this_property": ["HSE06 single point with band energies, 2 runs (3 atoms): 5 s (49 k-points, bands at 2 k-points) and 9 s (196 k-points, bands at 3 k-points) on 16 vCPUs.", "HSE06+SOC single point with band energies (3 atoms, 49 k-points, bands at 2 k-points): 15 s on 16 vCPUs (AMD EPYC).", "Together these used 7.7 vCPU-minutes."]}}